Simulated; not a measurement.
{"material": "amorphous W₅₃Zr₂₈Al₁₄Cu₅", "nominal_atomic_percent": {"Al": 14.0, "Cu": 5.0, "W": 53.0, "Zr": 28.0}, "how_its_cells_were_made": "The learned potential PET-MAD-S 1.6 cooled 6 melts of about 100 atoms (starting temperature 3000 to 3300 K) at 33 to 37 K/ps, with its pressure corrected to DFT's, to 45% of their starting temperature, and then to 300 K in a few ps. VASP, in r²SCAN at one k-point, without spin, then relaxed each glass's atoms and volume at 0 K. So fast a quench leaves more disorder than a real glass has, and the composition may really crystallise or unmix.", "cell": "Number 5 of 6. One cell's values scatter about the glass's.", "atoms_in_the_cell": {"Al": 13, "Cu": 5, "W": 51, "Zr": 27}, "structure": {"method": "A learned potential's quench, relaxed in r²SCAN by VASP.", "cubic_cell_side_angstrom": 11.98, "positions_angstrom": {"Al": [[10.55, 1.07, 6.52], [11.29, 6.4, 5.77], [5.49, 11.0, 8.52], [3.52, 3.26, 10.56], [4.07, 3.57, 8.01], [2.68, 0.41, 5.67], [10.31, 10.36, 5.87], [7.77, 11.68, 9.47], [6.63, 6.3, 10.96], [2.96, 10.14, 7.62], [6.36, 3.74, 9.71], [0.94, 2.99, 11.4], [8.43, 5.12, 1.8]], "Cu": [[7.25, 7.45, 5.77], [3.36, 5.63, 9.13], [1.83, 7.64, 9.43], [4.84, 8.39, 0.04], [4.5, 7.74, 9.68]], "W": [[1.75, 10.0, 2.43], [11.4, 8.27, 1.15], [5.18, 2.87, 3.28], [0.51, 10.68, 0.3], [3.65, 0.35, 3.22], [9.38, 0.3, 4.17], [9.7, 10.52, 11.68], [3.52, 11.28, 0.85], [6.56, 3.96, 7.11], [1.42, 3.78, 8.9], [2.09, 0.74, 11.04], [1.77, 2.81, 6.43], [8.8, 5.46, 6.48], [8.58, 5.21, 9.04], [5.22, 11.46, 5.87], [9.57, 7.92, 7.0], [10.78, 3.84, 10.06], [10.73, 3.42, 0.88], [2.16, 7.03, 4.74], [1.3, 4.07, 1.81], [1.96, 8.45, 11.95], [5.3, 9.0, 6.67], [11.1, 6.45, 8.67], [0.89, 10.73, 9.54], [3.59, 8.08, 2.23], [3.37, 2.34, 1.09], [6.11, 1.57, 7.83], [10.33, 10.21, 2.76], [7.72, 9.62, 7.51], [10.96, 1.01, 11.13], [5.8, 0.8, 1.38], [0.04, 1.56, 8.81], [3.3, 7.51, 7.13], [4.96, 7.47, 4.48], [1.49, 6.77, 2.12], [3.68, 5.11, 2.74], [0.7, 11.5, 7.09], [11.44, 8.49, 10.45], [7.95, 0.03, 6.68], [9.81, 4.69, 4.2], [10.45, 0.62, 1.68], [1.03, 1.27, 1.5], [8.01, 11.31, 1.94], [2.46, 2.57, 3.84], [1.49, 5.66, 7.16], [11.1, 5.74, 2.17], [6.55, 0.56, 3.98], [8.19, 1.06, 11.75], [8.51, 3.62, 11.36], [0.96, 4.77, 4.43], [4.63, 2.1, 5.75]], "Zr": [[8.19, 2.38, 2.44], [7.72, 9.83, 4.6], [5.95, 6.37, 7.84], [8.91, 2.2, 8.74], [10.31, 10.98, 8.71], [5.87, 3.73, 0.65], [9.66, 6.26, 11.51], [6.03, 6.73, 1.89], [2.97, 9.7, 4.89], [11.32, 2.52, 3.86], [8.2, 2.56, 5.53], [9.06, 7.19, 3.73], [3.59, 5.86, 11.92], [11.06, 3.92, 7.03], [3.08, 0.9, 8.38], [0.47, 11.85, 4.12], [5.35, 1.06, 10.64], [8.37, 8.57, 1.13], [6.5, 10.37, 11.58], [3.44, 10.18, 10.35], [0.52, 8.65, 7.22], [11.84, 8.58, 4.1], [0.61, 5.8, 11.29], [3.85, 4.86, 5.53], [8.54, 8.34, 9.75], [5.45, 10.04, 2.69], [6.71, 5.02, 4.3]]}}, "density": {"method": "The volume that VASP's r²SCAN gave after the learned potential's quench.", "known_error": "Against 31 measured amorphous metals it was 3% high on average, and its root-mean-square error in a change was 9%.", "g_per_cm3": 12.1}, "resistivity": {"method": "Calculated by the Kubo–Greenwood formula, in r²SCAN without spin, by our plane-wave PAW DFT code, at 500 eV on a shifted 3×3×3 mesh. The formula's delta function is broadened to a half-width of 0.1 eV at 1/e of its height. The conductivity is averaged over the axes. The structure is VASP's relaxed one, with no thermal motion, so the temperature enters only by the Fermi function. Spin–orbit coupling, localisation beyond the cell, and a real sample's impurities, voids and surfaces are left out.", "known_error": "It narrowly missed our bar on 93 measured amorphous metals with under 40% of Mn, Fe and Co. It was about 10% low on average, and the root-mean-square error of the logarithm was 26% (32% among films), against 53% for one constant. By a split made afterwards, the 71 that are based on transition metals give 21% against 28%, with 83% of clearly different pairs in the right order, where our bar is 85%. All ten that measure over 300 µΩ cm came out at 0.4 to 0.7 of that. Only one of the 93 held nitrogen, and none was a boride or phosphide of an early transition metal.", "at_300_k_microohm_cm": 174.0, "at_other_broadenings_microohm_cm": {"0.05 eV": 175.0, "0.2 eV": 169.0, "0.4 eV": 158.0}, "notes_on_the_results": {"cautions": ["Among the checked alloys that were calculated at 100 to 200 µΩ cm, one constant did as well as this method (22%), so a small difference from another such alloy may not be real."]}}, "density_of_states": {"method": "Our sums over the same levels, in r²SCAN without spin, by our plane-wave PAW DFT code, each broadened by exp(−x²/s²) with s = 0.15 eV, and counting both spins.", "known_error": "It wasn't checked against measurements. A measured Sommerfeld coefficient is larger than the bare one, by the electrons' coupling to vibrations and spins.", "at_the_fermi_level_per_ev_and_atom": 0.67}, "run_times": ["r²SCAN ground state and Kubo–Greenwood sums in our DFT code (96 atoms): 264 s on 16 vCPUs (AMD EPYC)."]}